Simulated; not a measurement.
{"formula": "FeSe2O5", "space_group": "Pbcn", "property": "altermagnetism and spin splitting", "method": {"name": "r²SCAN+U (U = 2.5 eV on Fe)", "program": "dft", "known_error": "Its classing of a given order agreed with a second analysis for all 137 antiferromagnets in our tests, and r²SCAN overstated the largest splitting by 40% in the one metal that we set against photoemission (Yang et al., arXiv:2405.12575)."}, "notes": ["The remaining notes are on the crystal's structure and ground state.", "In our tests on oxides, the gap in r²SCAN with a U missed measured ones by 0.5 eV on average, and was about as often too wide as too narrow.", "r²SCAN+U can choose the wrong magnetic order, or give one to a crystal that really has none."], "structure": {"cell": {"a": 6.804, "b": 10.526, "c": 6.21}, "sites": [["Fe", "4c", 0, 0.0584, 0.25], ["Se", "8d", 0.1321, 0.3452, 0.0354], ["O", "4c", 0, 0.4301, 0.25], ["O", "8d", 0.1558, 0.0709, 0.5523], ["O", "8d", 0.1919, 0.2099, 0.1589]], "relaxed_in": "r²SCAN+U (U = 2.5 eV on Fe)", "starting_structure": "a calculated one from the Alexandria database"}, "values": {"is_altermagnet": true, "largest_spin_moment_within_a_sphere_μB": 3.5, "wave_type": "d", "mean_splitting_in_the_top_1_eV_of_filled_states_eV": 0.016, "mean_splitting_in_the_bottom_1_eV_of_empty_states_eV": 0.032, "largest_splitting_in_those_filled_states_eV": 0.28, "is_clearly_below_other_sorts_of_order": true, "best_other_order_less_best_altermagnet_meV_per_magnetic_atom": 0.7}, "ground_state": {"method": "r²SCAN+U", "program": "dft", "energy_above_hull_meV_per_atom": 32, "magnetic_order": "antiferromagnetic"}, "notes_on_the_results": {"notes": ["In the calculated order, spins are parallel out to 3.34 Å, and opposed in all of the Fe–Fe pairs at 6.12 Å and in none at 6.21 Å. The real crystal's pattern can be another.", "It is an altermagnet, of d-wave type. No translation or inversion takes one spin's atoms to the other's, but a twofold screw rotation does. So the two spins' bands are split, with a sign that changes across two surfaces through Γ. Of the orders that were searched, the best that isn't an altermagnet lies 0.7 meV per Fe higher. That compares the best order of each sort on the structure and k-points of the search's rougher runs, and so leaves out what each gains by relaxing. An order that alternates from cell to cell is no altermagnet. For each of the 7 distinct ways to double the cell, the one that is most like this order was also run, with no atom moved from this order's own relaxed structure. The lowest of those, which alternates across the (001) planes, lies 0.7 meV per Fe higher. The energy that is given for the best other order counts the lowest of the doubled cells too.", "The splittings leave out spin–orbit coupling, and are between each band and the same band of the other spin at its k-point. A mean splitting is over a mesh of 251 k-points that is skewed to keep off the planes where symmetry allows no splitting. The largest splitting found in the top 1 eV of the filled states is 0.28 eV, between −1.24 and −0.96 eV from the valence top, at a point near k = (0.29, 0.47, 0.2). Bands are paired in order of energy, which understates a splitting where they cross. Here k is in the reciprocal axes of the conventional cell."]}, "run_times": {"this_property": ["r²SCAN+U single point with band energies (32 atoms, 90 k-points, bands at 125 k-points, spin-polarised): 80 s on 16 vCPUs (AMD EPYC).", "r²SCAN+U single point, 8 runs (spin-polarised): from 29 s (32 atoms, 64 k-points) to 75 s (64 atoms, 32 k-points) on 16 vCPUs (AMD EPYC), summing to 7.7 min.", "Together these used 2.4 vCPU-hours."]}}